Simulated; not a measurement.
{"formula": "C12H16BrNO3", "space_group": "P-1", "property": "Bader charges", "method": {"name": "r²SCAN+rVV10, with Bader's analysis of the density", "program": "our DFT code", "known_error": "In our tests on over 100 crystals, our DFT code's and VASP's mean charges of an element differed by 0.01 e in the median, and by about 0.3 e at most, in perchlorates, where our DFT code's match a calculation with all the electrons."}, "notes": ["Sites are numbered by element in the order of the structure's list, and are given only where an element's atoms differ by 0.05 e or more.", "A Bader charge is not an oxidation state: in a salt it's usually smaller, and in an alloy it also counts how the atoms share the space.", "Our own script averages the atoms' charges, and gives any maximum of the density on a bond between two like atoms of a non-metal or metalloid to those atoms.", "The remaining notes are on the crystal's structure and ground state.", "In a crystal of molecules, the gap in r²SCAN+rVV10 was typically 35 to 45% narrower than by G₀W₀ in our tests."], "values": {"mean_charges_e": {"C": 0.35, "H": 0.05, "O": -1.2, "N": -1.24, "Br": -0.17}, "charges_of_unlike_sites_e": {"C1": -0.02, "C2": -0.03, "C3": 0.42, "C4": 2.15, "C5": 0.0, "C6": 0.35, "C7": -0.01, "C8": -0.07, "C9": 0.0, "C10": 0.01, "C11": -0.05, "C12": 1.48, "H1": 0.02, "H2": 0.04, "H3": 0.03, "H4": 0.02, "H5": 0.03, "H6": 0.03, "H7": 0.09, "H8": 0.02, "H9": 0.09, "H10": 0.08, "H11": 0.03, "H12": 0.06, "H13": 0.02, "H14": 0.06, "H15": 0.05, "H16": 0.09, "O1": -1.25, "O2": -1.14, "O3": -1.22}, "mean_basin_volumes_Å3": {"C": 8.1, "H": 6.4, "O": 16.5, "N": 11.5, "Br": 34.0}}, "structure": {"cell": {"a": 7.975, "b": 9.009, "c": 9.109, "alpha": 71.52, "beta": 86.9, "gamma": 72.32}, "sites": [["C", "2i", -0.0028, 0.2961, 0.489], ["C", "2i", 0.0598, 0.2252, 0.2397], ["C", "2i", 0.1364, 0.2324, 0.3853], ["C", "2i", 0.1976, 0.4938, 0.2618], ["C", "2i", 0.2628, 0.0672, 0.4737], ["C", "2i", 0.2844, 0.7495, 0.1748], ["C", "2i", 0.3067, 0.7823, 0.0008], ["C", "2i", 0.3759, 0.3383, 0.9309], ["C", "2i", 0.4282, 0.7884, 0.2458], ["C", "2i", 0.4143, 0.3554, 0.7632], ["C", "2i", 0.4932, 0.7271, 0.9601], ["C", "2i", 0.5085, 0.5009, 0.295], ["H", "2i", -0.014, 0.1362, 0.2736], ["H", "2i", 0.0288, 0.6562, 0.8266], ["H", "2i", 0.0589, 0.3008, 0.5907], ["H", "2i", 0.083, 0.7869, 0.4722], ["H", "2i", 0.0903, 0.5829, 0.5726], ["H", "2i", 0.1642, 0.1834, 0.1662], ["H", "2i", 0.1503, 0.81, 0.1981], ["H", "2i", 0.1936, -0.025, 0.5123], ["H", "2i", 0.2214, 0.7342, 0.9516], ["H", "2i", 0.2398, 0.3834, 0.9591], ["H", "2i", 0.3212, 0.0742, 0.5757], ["H", "2i", 0.2968, 0.3776, 0.6942], ["H", "2i", 0.3677, 0.0278, 0.4001], ["H", "2i", 0.4025, 0.7825, 0.3659], ["H", "2i", 0.4439, 0.9071, 0.1796], ["H", "2i", 0.482, 0.2597, 0.1609], ["O", "2i", 0.0518, 0.5698, 0.2003], ["O", "2i", 0.2556, 0.3373, 0.346], ["O", "2i", 0.4136, 0.6419, 0.6415], ["N", "2i", 0.3279, 0.5704, 0.2516], ["Br", "2i", 0.2083, 0.025, 0.8979]], "relaxed_in": "r²SCAN+rVV10", "starting_structure": "a measured one from the Crystallography Open Database"}, "ground_state": {"method": "r²SCAN+rVV10", "program": "our DFT code", "energy_above_hull_meV_per_atom": 197, "magnetic_order": "none"}, "notes_on_the_results": {"notes": ["The remaining notes are on the crystal's structure and ground state.", "Its volume ends 6% smaller than in the measured structure from which it began. The calculation leaves out thermal and zero-point expansion."]}, "run_times": {"this_property": ["Our DFT code, r²SCAN+rVV10 single point with Bader charges (66 atoms, 80 k-points): 31 s on 16 vCPUs (AMD EPYC)."]}}